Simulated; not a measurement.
{"formula": "CsNbB2O6", "space_group": "Pmn2_1", "property": "point defect", "of": {"defect": "B vacancy"}, "method": {"name": "r²SCAN supercell at one k-point, searched from several starting structures in PBEsol, corrected for its size, and set against HSE06's band edges", "program": "VASP 6.6.1, with our DFT code for the band edges and the permittivity, and pydefect 0.10.1 for the correction"}, "notes": ["Charges from +3 to −3 were calculated, in a supercell of 80 atoms whose images lie 11.0 Å apart. There, at one mean-value k-point, away from Γ, VASP relaxed 44 defect structures with PBEsol, and then, with r²SCAN, the best at each charge that the defect held. A relaxation stops, often at its first step in the second functional, once it is predicted to gain under 4 meV more in the first or 8 meV in the second, and that gain is counted. One that runs out of steps may have up to 50 meV left. The size correction (after Kumagai and Oba) uses a static permittivity of 8.4 to 10.6 by axis.", "The remaining notes are on the crystal's structure and ground state.", "In a wide-gap oxide of Ti, V, Nb, Ta, Mo or W, the gap in r²SCAN is typically 0 to 15% below the measured edge of absorption, by our tests."], "caution": "Some of these results are doubtful; see the notes after them.", "values": {"host_band_gap_eV": 4.82, "stable_charges": [3, 2, 1, -1, -3], "transition_levels": [{"charges": "+3/+2", "above_valence_band_eV": 0.94, "below_conduction_band_eV": 3.88}, {"charges": "+2/+1", "above_valence_band_eV": 1.18, "below_conduction_band_eV": 3.64}, {"charges": "+1/-1", "above_valence_band_eV": 2.02, "below_conduction_band_eV": 2.79}, {"charges": "-1/-3", "above_valence_band_eV": 3.24, "below_conduction_band_eV": 1.57}], "formation_energy_with_fermi_level_at_valence_band_top_eV": {"+3": -0.19, "+2": 0.74, "+1": 1.92, "0": 4.2, "-1": 5.96, "-2": 9.46, "-3": 12.45}, "formation_energy_with_fermi_level_in_mid_gap_eV": 3.56, "growth_for_these_energies": {"favours_the_defect": "most", "chemical_potentials_from_elements_at_0_K_eV": {"B": -5.09}, "in_equilibrium_with": ["O₂ gas at 1000 K and 1 bar", "solid CsNbO₃ from the Materials Project"]}, "opposite_growth": {"chemical_potentials_from_elements_at_0_K_eV": {"B": -0.83}, "in_equilibrium_with": ["solid CsB₃O₅ from the Materials Project", "solid NbBO₄ from the Materials Project", "solid NbB from the Materials Project"], "adds_to_formation_energy_eV": 4.27}, "unpaired_electrons": {"+3": 2, "+2": 1, "+1": 0, "-1": 0, "-3": 0}}, "structure": {"cell": {"a": 7.579, "b": 3.996, "c": 9.766}, "sites": [["Cs", "2a", 0, 0.0305, 0], ["Nb", "2a", 0, 0.3859, 0.3897], ["B", "4b", 0.1632, 0.5111, 0.678], ["O", "2a", 0, 0.5346, 0.7439], ["O", "2a", 0, 0.937, 0.3889], ["O", "4b", 0.1765, 0.4408, 0.5429], ["O", "4b", 0.191, 0.4346, 0.2551]], "relaxed_in": "r²SCAN", "starting_structure": "a measured one from the Crystallography Open Database"}, "ground_state": {"method": "r²SCAN", "program": "our DFT code", "energy_above_hull_meV_per_atom": 0, "magnetic_order": "none"}, "notes_on_the_results": {"notes": ["Aligned by the mean electrostatic potential, HSE06's valence-band top lies 0.74 eV below r²SCAN's, and its conduction-band bottom 0.27 eV above r²SCAN's, whose gap is 3.81 eV with the supercell's settings. Unless it is said below, a deep level stays put while those edges move, so its depth changes by that edge's shift.", "The level (+1/−1) takes more than one electron at once (negative U), and there the charge 0 lies 0.25 eV higher. The level (−1/−3) takes more than one electron at once (negative U), and there the charge −2 lies 0.25 eV higher.", "At a charge of −3, its 3 nearest O (at first 1.35 to 1.40 Å away) move by 0.3 to 0.6 Å outwards. At a charge of −1, its 3 nearest O (at first 1.35 to 1.40 Å away) move by up to 0.2 Å outwards and 0.1 Å inwards, and two O have formed a bond of 1.45 Å. At a charge of +1, one O atom nearby moves 1.2 Å away from the site, and then has 1 O at 1.49 Å, while one other O atom moves 0.6 Å, and 4 atoms have between them formed 2 O–O bonds of 1.46 to 1.49 Å. At a charge of +2, with one unpaired electron and 76% of the atoms' spin on three O, one O atom nearby moves 1.2 Å away from the site, and then has 1 O at 1.39 Å, while one other O atom moves 0.6 Å towards the site, and 4 atoms have between them formed 2 O–O bonds of 1.39 to 1.42 Å. At a charge of +3, with two unpaired electrons and 89% of the atoms' spin on four O, one O atom nearby moves 1.2 Å away from the site, and then has 1 O at 1.34 Å, while one other O atom moves 0.7 Å towards the site, and 4 atoms have between them formed 2 O–O bonds of 1.34 Å.", "At a charge of +1 the defect can capture an electron from the conduction-band bottom, which frees 2.54 eV. Its luminescence isn't settled, since with the atoms held the charge of 0 didn't stay on the defect, so these numbers are only for information. The atoms then move, by 10.5 amu^½ Å in mass-weighted distance, and give 2.03 eV to phonons, so the emission peaks at 0.51 eV. Of that relaxation, 0.25 eV is the correction for the cell's size, mostly for the ions' polarisation beyond it. The motion and its forces are only those within the cell. By the forces that set off that motion, the phonons' mean energy is 34 meV, and so the Huang–Rhys factor is 60. That makes the band 0.62 eV wide at half its height in the cold, and 0.81 eV at 300 K. The two states' parabolas cross 0.03 eV up, which is the classical barrier to capture without light. Any error in HSE06's gap passes into these energies. This capture is at the level (+1/0), 2.27 eV above the valence-band top and 2.54 eV below the conduction-band bottom. That isn't among the levels above, since the state at a charge of 0 misses being stable by 0.25 eV where it comes nearest. In that state, with one unpaired electron and 81% of the atoms' spin on two O, its 3 nearest O (at first 1.35 to 1.40 Å away) move by up to 0.2 Å outwards and 0.2 Å inwards, and two O have formed a bond of 1.34 Å.", "At a charge of +3 and −1 at least one starting structure didn't settle, or rearranged the whole cell, and is left out. At a charge of −1 or above, the vacancy's holes can bond the anions around it in many ways. So further starting structures brought those anions together, or moved one towards the empty site. The most promising new structures, if any, were also relaxed in r²SCAN, and count where it finds them clearly lower. A still lower one isn't ruled out.", "O₂ is taken as no richer than at 1000 K and 1 bar, and all else is at 0 K. With the Fermi level less than 0.06 eV above the valence-band top, or less than 0.67 eV below the conduction-band bottom, its energy is below zero, so it would form until it had pushed the Fermi level back.", "The size correction reaches 1.7 eV, so the energy at a charge of −3 is less sure. By this method, the last hole at a charge of +3 is bound hardly more deeply, if at all, than one that traps itself in the perfect crystal, which gains 0.85 eV with its self-interaction avoided. So it may belong or pass to the host, and that charge may not be stable. Each charge's spin was chosen at a k-point that splits degenerate levels, and in PBEsol unless another came close there, so a higher one may be the true one. Only the nearest neighbours are listed, so longer bonds may be left out. In such a compound of Nb, HSE06's gap may be too wide as well as too narrow, and the levels' depths err with it. The edges' error also passes into the formation energies of charged states, and of those with a shallow or localised carrier."], "on_the_method": {"known_error": "This sort of defect wasn't checked systematically, but donors' levels deeper than 0.1 eV were 0.4 eV from measured ones on average, and anion vacancies' 0.6 eV; formation energies were 0.5 eV off for Schottky and Frenkel pairs, nearly all in halides, and a like calculation of neutral oxygen vacancies was 0.8 eV off."}}, "run_times": {"this_property": ["Our DFT code, r²SCAN single point (20 atoms, 36 k-points): 16 s on 4 vCPUs (Intel Xeon).", "Our DFT code, HSE06 single point with band energies (20 atoms, 20 k-points, bands at 4 k-points): 45 s on 16 vCPUs (AMD EPYC).", "Our DFT code, r²SCAN single point with band energies (20 atoms, 72 k-points, bands at 4 k-points): 23 s on 4 vCPUs (AMD EPYC).", "Our DFT code, r²SCAN DFPT Γ-point phonons, permittivity and Born charges with their ground state (20 atoms, 36 k-points, further k-points of its own for the field's response): 57 s on 16 vCPUs (AMD EPYC).", "pydefect, finite-size charge corrections, 48 runs: 2 to 3 s each on 4 vCPUs (AMD EPYC), summing to 1.8 min.", "Its runs, timed or not, include those on the perfect crystal, and any on an element, but not those behind its hull of competing phases."]}}